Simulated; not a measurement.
{"material": "amorphous Ga₄₀In₃₂Zn₂₈ oxide", "nominal_atomic_percent": {"Ga": 16.95, "In": 13.56, "O": 57.63, "Zn": 11.86}, "how_its_cells_were_made": "The learned potential PET-MAD-S 1.6 cooled 6 melts of about 98 atoms (starting temperature 3100 to 3700 K) at 69 to 81 K/ps, with its pressure corrected to DFT's, to 45% of their starting temperature, and then to 300 K in a few ps. VASP, in r²SCAN+rVV10 without spin, then relaxed each glass's atoms and volume at 0 K. Springs kept the hot anions from pairing. So fast a quench leaves more disorder than a real glass has, and the composition may really crystallise or unmix.", "cell": "Number 6 of 6. One cell's values scatter about the glass's.", "atoms_in_the_cell": {"Ga": 17, "In": 13, "O": 56, "Zn": 11}, "structure": {"method": "A learned potential's quench, last relaxed in r²SCAN+rVV10 by our DFT code.", "cubic_cell_side_angstrom": 10.663, "positions_angstrom": {"Ga": [[4.13, 0.25, 4.19], [10.42, 1.73, 3.93], [5.26, 2.38, 1.76], [4.58, 8.13, 5.45], [3.72, 6.65, 9.2], [9.89, 9.71, 3.22], [4.83, 2.22, 6.63], [1.55, 8.32, 0.91], [0.24, 1.88, 7.04], [0.62, 7.15, 9.02], [6.69, 8.64, 8.05], [2.88, 1.84, 9.52], [3.06, 4.31, 0.76], [8.22, 6.25, 8.89], [7.25, 6.45, 5.59], [4.43, 5.11, 6.06], [6.57, 10.36, 2.22]], "In": [[10.64, 4.22, 9.45], [7.72, 3.48, 7.01], [2.1, 0.86, 1.99], [8.89, 1.37, 1.28], [9.38, 6.91, 3.19], [7.22, 10.53, 5.56], [7.73, 0.85, 8.65], [2.35, 3.42, 4.34], [0.56, 0.12, 9.44], [10.03, 9.25, 6.3], [6.36, 7.13, 0.46], [4.47, 9.78, 10.09], [9.09, 8.6, 0.36]], "O": [[6.69, 1.31, 1.25], [3.2, 4.58, 2.59], [6.89, 2.68, 9.19], [1.19, 2.64, 8.47], [4.38, 9.04, 3.88], [9.46, 3.26, 0.42], [6.61, 1.66, 6.52], [1.51, 1.41, 0.07], [1.16, 2.66, 2.86], [10.52, 8.38, 1.89], [1.3, 4.44, 0.4], [9.84, 6.41, 9.9], [7.81, 4.71, 5.22], [9.15, 1.95, 7.44], [9.34, 0.15, 4.77], [5.89, 8.97, 6.36], [3.61, 6.09, 7.42], [2.45, 5.46, 5.1], [0.35, 8.85, 10.06], [8.13, 7.71, 4.65], [3.97, 0.69, 5.99], [0.71, 0.05, 7.29], [0.66, 2.47, 5.39], [6.13, 0.31, 3.89], [3.96, 2.63, 0.37], [0.0, 5.36, 3.16], [2.22, 7.26, 10.08], [2.27, 7.65, 2.55], [5.65, 9.22, 1.13], [5.03, 7.88, 9.34], [8.36, 9.94, 2.08], [7.69, 8.04, 9.6], [3.88, 4.94, 9.87], [8.88, 4.58, 8.33], [6.09, 10.28, 8.88], [1.17, 5.44, 8.18], [2.97, 0.04, 8.89], [8.96, 2.53, 3.11], [4.14, 3.4, 5.33], [10.62, 0.53, 2.38], [7.31, 6.89, 7.37], [5.33, 6.38, 4.97], [8.24, 9.77, 7.28], [4.76, 6.59, 1.56], [3.86, 2.73, 8.19], [6.08, 3.86, 2.52], [6.82, 5.42, 9.95], [2.21, 0.04, 3.93], [2.89, 9.68, 0.96], [9.18, 0.27, 10.13], [5.73, 4.24, 7.14], [0.05, 8.52, 4.45], [4.01, 1.52, 2.8], [0.37, 7.76, 7.3], [2.83, 8.44, 6.03], [8.1, 7.08, 1.57]], "Zn": [[1.83, 5.96, 3.25], [1.99, 8.81, 4.17], [2.65, 4.28, 8.15], [1.76, 6.65, 6.48], [7.84, 3.87, 10.35], [4.11, 8.31, 2.13], [4.98, 5.38, 2.99], [5.43, 3.99, 9.1], [7.58, 3.67, 3.65], [2.72, 10.22, 6.96], [0.03, 3.97, 1.84]]}}, "density": {"method": "The volume that VASP's r²SCAN+rVV10 gave after the learned potential's quench.", "known_error": "It was 4% from the measured density (root mean square) in 45 oxide glasses and dense films.", "g_per_cm3": 5.88}, "thermal_conductivity": {"method": "Calculated by the harmonic theory of Allen and Feldman, in r²SCAN+rVV10 without spin, by our plane-wave PAW DFT code. That relaxed the cell's atoms again at its volume, to 0.003 eV/Å, and found its force constants by perturbation theory, at 500 eV and Γ. They were interpolated to 4×4×4 wavevectors, with the long-ranged forces of the Born charges. A mode's diffusivity sums its couplings to the others by the heat flux, and we gave that sum's delta function a Gaussian's standard deviation of 1 meV, which is four spacings of the lower half of the modes. The modes have Bose–Einstein statistics, and the structure is frozen at every temperature. Anharmonicity, the long free paths of sound waves, any electrons' heat and a film's interfaces are left out.", "known_error": "It usually reads low, and it failed its check on films. For about 55 bulk oxide glasses at room temperature, it gave a median 0.8 of the measured value, and 0.65 to 1.1 for eight in ten. About a quarter of those were measured as diffusivities, which we multiplied by our own heat capacities. For 19 oxide and nitride films the median was 0.8 too, but that range was 0.5 to 1.6, and it predicted the changes between one laboratory's films no better than assuming none. In–Zn and In–Ga–Zn oxides read 0.45 to 0.75, and no oxide of Hf or Zr could be checked. Other temperatures are nearly unchecked, and the cold values can be much lower still, as Si₃N₄'s was at 100 K.", "at_300_k_w_per_m_k": 0.772, "along_x_y_and_z_at_300_k_w_per_m_k": [0.786, 0.732, 0.798], "by_temperature_w_per_m_k": {"100 K": 0.441, "150 K": 0.577, "200 K": 0.668, "250 K": 0.729, "300 K": 0.772, "400 K": 0.823, "500 K": 0.851, "600 K": 0.867}}, "dielectric_response": {"method": "Perturbation theory in r²SCAN+rVV10 by our DFT code, on a shifted 2×2×2 mesh, with the ions' part from the harmonic modes at Γ. One soft mode can dominate that part in a cell.", "known_error": "These weren't themselves checked against measurements. In 356 oxide cells both constants were a median 2% above those of a method in VASP, whose static constant erred by about 25% against measured oxides. That one was 1.6 to 1.8 times too high for five of nine films with much La or Zr, and only 0.4 to 0.6 of the four highest measured constants, those of Nb₂O₅, SrTa₂O₆, LaLuO₃ and a bismuth borate.", "electronic_dielectric_constant": 4.03, "static_dielectric_constant": 14.0, "mean_born_charges_e": {"Ga": 2.96, "In": 3.25, "O": -2.06, "Zn": 2.1}}, "run_times": ["r²SCAN+rVV10 relaxation, perturbation theory with a field and Allen–Feldman sums in our DFT code (97 atoms): 610 s on 16 vCPUs (AMD EPYC)."]}